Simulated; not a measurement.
{"formula": "Yb5Si3O12S", "space_group": "P6_3/m", "property": "relaxed structure and formation energy", "method": {"name": "r²SCAN", "program": "our DFT code", "known_error": "On oxides and halides in our tests, it missed measured formation enthalpies by 0.07 eV per atom and volumes by 1% on average. Its competing phases and elements may have used any of our builds. Put on one zero, their energies agreed within 0.13 meV per atom in nine of ten, but about one magnetic run in fifty ended in another state."}, "notes": ["The values with spin–orbit coupling rest on a further run, with no atom moved and the spins started along c. All the others leave it out. In our tests on six compounds, our DFT code and VASP differed by 0.01 eV per atom on average in the coupling's effect on the formation energy.", "The hull is built from a list of measured and predicted phases of these elements, in the same method. Most of those were relaxed by a learned potential and then loosely by DFT, which in a few left the potential's cell as it was.", "The states at the Fermi level are averaged over about 0.1 eV.", "A label such as Yb1 counts that element's sites, in the structure's order.", "Our list of phases has no other structure of this formula, so none was compared.", "r²SCAN binds trivalent Yb too weakly, by about 0.6 eV for each Yb atom beyond its usual error, and divalent YbCl₂ by 0.4, in our tests against measurement. It also puts Yb's filled 4f levels too high, which narrows the gap of a compound of divalent Yb or closes it.", "r²SCAN can give a metal moments that are too large, or that the real one lacks, and can choose the wrong order."], "caution": "Some of these results are doubtful; see the notes after them.", "structure": {"cell": {"a": 9.796, "c": 6.389}, "sites": [["Yb", "4f", "1/3", "2/3", 0.0058], ["Yb", "6h", 0.2619, 0.0364, 0.25], ["Si", "6h", 0.4181, 0.3886, 0.25], ["O", "6h", 0.1543, 0.636, 0.25], ["O", "6h", 0.5299, 0.1415, 0.25], ["O", "12i", 0.0876, 0.358, 0.5481], ["S", "2b", 0, 0, 0]], "relaxed_in": "r²SCAN", "before_relaxation": {"source": "a measured one from the Crystallography Open Database", "space_group": "P6_3/m", "cell": {"a": 9.724, "c": 6.485}, "sites": [["Yb", "4f", "1/3", "2/3", 0.0049], ["Yb", "6h", 0.2549, 0.027, 0.25], ["Si", "6h", 0.4175, 0.388, 0.25], ["O", "6h", 0.156, 0.633, 0.25], ["O", "6h", 0.526, 0.143, 0.25], ["O", "12i", 0.09, 0.362, 0.547], ["S", "2b", 0, 0, 0]]}}, "values": {"formation_energy_eV_per_atom": -3.305, "energy_above_hull_meV_per_atom": 0, "cohesive_energy_eV_per_atom": 6.22, "band_gap_eV": 0.0, "states_at_fermi_level_per_eV_per_atom": 0.91, "unenhanced_sommerfeld_coefficient_mJ_per_K2_per_mol_of_atoms": 2.14, "density_g_per_cm3": 7.34, "volume_Å3_per_atom": 12.64, "magnetic_order": "ferromagnetic", "kind_of_order_is_decided_in_this_method": false, "net_moment_μB_per_formula_unit": 3.88, "formation_energy_with_spin_orbit_eV_per_atom": -3.327, "band_gap_with_spin_orbit_eV": 0.0, "states_at_fermi_level_with_spin_orbit_per_eV_per_atom": 0.93, "dimensions_of_bonding": 3, "is_polar": false, "nearest_neighbours_Å": {"Si–O": 1.6, "Yb–O": 2.25, "Yb–S": 2.89}, "neighbours": {"Yb1": "9 O (3 at 2.25, 3 at 2.34 and 3 at 2.79 Å)", "Yb2": "5 O (2 at 2.28, 1 at 2.29 and 2 at 2.38 Å) and 2 S at 2.89 Å", "Si": "4 O (1 at 1.60, 2 at 1.63 and 1 at 1.65 Å) [SiO₄ tetrahedron, angles 104 to 115°]", "O1": "1 Si at 1.60 Å and 2 Yb at 2.25 Å", "O2": "1 Si at 1.65 Å and 3 Yb (1 at 2.29 and 2 at 2.34 Å)", "O3": "1 Si at 1.63 Å and 3 Yb (1 at 2.28, 1 at 2.38 and 1 at 2.79 Å)", "S": "6 Yb at 2.89 Å"}, "shortest_distances_of_other_pairs_Å": {"Yb–Si": 2.99, "Yb–Yb": 3.12, "Si–Si": 3.75}, "lowest_mixture_of_other_formulas": [{"formula": "Yb2Si2O7", "space_group": "C2/m", "share_of_atoms": 0.629, "formation_energy_eV_per_atom": -3.295, "structure_is_from": "the Materials Project"}, {"formula": "Yb3SiO6", "space_group": "Cmc2_1", "share_of_atoms": 0.286, "formation_energy_eV_per_atom": -3.458, "structure_is_by_analogy": true}, {"formula": "Yb3S4", "space_group": "I-43d", "share_of_atoms": 0.067, "formation_energy_eV_per_atom": -2.224, "structure_is_by_analogy": true}, {"formula": "YbS", "space_group": "Fm-3m", "share_of_atoms": 0.019, "formation_energy_eV_per_atom": -2.462, "structure_is_from": "the Materials Project"}], "energy_above_that_mixture_meV_per_atom": -51}, "measured": ["Measured at an unlisted temperature: a = 9.724 Å and c = 6.485 Å (Wickleder et al., Zeitschrift für anorganische und allgemeine Chemie 628, 1602, 2002; COD 1536546). The relaxed volume is the same. In the measured cell, the relaxed fractional coordinates put every atom within 0.09 Å of its measured place.", "Measured: density 7.34 g/cm³ (hexagonal, single crystal, X-ray density).", "Measured: volume 12.64 Å³/atom (diffraction)."], "notes_on_the_results": {"notes": ["DFT reaches this structure both by itself and after a learned potential has taken the relaxation's first steps. No distortion of lower symmetry was looked for, except any that an order of spins or orbitals brings, so the crystal may be unstable against one.", "Another state ties with parallel spins, which are shown by convention.", "Through its 9 O, Yb1 shares faces with 2 Yb, edges with 3 Yb and 3 Si, and corners with 3 Yb and 3 Si. Through its 5 O and 2 S, Yb2 shares edges with 8 Yb and 1 Si, and corners with 4 Yb and 3 Si. Through its 4 O, Si shares edges with 3 Yb, and corners with 5 Yb.", "The formation energy is relative to fcc Yb, diamond Si, O₂ molecules and orthorhombic S₈.", "The relaxed crystal is itself among the listed phases, one from the Materials Project, and the Materials Project or the COD lists a sample in its space group.", "The magnetic order is undecided, since the lowest states are too close to rank with confidence.", "A distortion to a lower symmetry shifts atoms by up to 0.03 Å, which is averaged out in the structure that is given. Before that averaging, half of Yb1 has 9 O (6 at 2.25 to 2.35 and 3 at 2.74 to 2.81 Å) and half has 9 O (6 at 2.24 to 2.35 and 3 at 2.75 to 2.83 Å).", "With an open 4f shell on Yb, the crystal may really have a gap: in our tests r²SCAN left none in NaYbS₂, to which HSE06 gave 2.2 eV."]}, "run_times": {"relaxation_and_ground_state": ["The learned potential PET-MAD, first guess at the structure, which DFT may not use (42 atoms): 21 s on 4 vCPUs (AMD EPYC).", "Our DFT code, r²SCAN single point, 78 runs (spin-polarised): from 14 s (42 atoms, 45 k-points, light settings) to 7.6 min (42 atoms, 288 k-points) on 16 vCPUs, summing to 2.3 h.", "Our DFT code, r²SCAN single point (42 atoms, 45 k-points, light settings): 21 s on 4 vCPUs (AMD EPYC).", "Our DFT code, r²SCAN relaxation, 8 runs (spin-polarised): from 29 s (42 atoms, 45 k-points, 5 steps) to 8.1 min (42 atoms, 288 k-points, 3 steps) on 16 vCPUs, summing to 27 min.", "Our DFT code, r²SCAN single point, 8 runs (42 atoms, 45 k-points, spin-polarised, light settings): 9.7 to 31 min each on 16 vCPUs (AMD EPYC), summing to 2.5 h.", "Our DFT code, r²SCAN single point with band energies, 3 runs (42 atoms, 288 k-points, spin-polarised): from 7.3 min to 7.6 min (both of those: bands at 129 k-points) on 16 vCPUs (AMD EPYC), summing to 22 min.", "Our DFT code, r²SCAN single point with density of states (42 atoms, 45 k-points, 360-point k-mesh for the density of states, spin-polarised): 83 s on 16 vCPUs (AMD EPYC).", "Our DFT code, r²SCAN+SOC single point with density of states (42 atoms, 45 k-points, 360-point k-mesh for the density of states): 14 min on 16 vCPUs (Intel Xeon).", "Together these used 94 vCPU-hours."]}}